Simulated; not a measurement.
{"series": "added S (1/3 for each (1×1) cell), on bare bcc (110) faces of the class: metal", "what_changes": "the material, and with it the slab's cell and thickness", "about": "These values are gathered from the members' own records, and the series may have further members that aren't given here. A pair of members is compared in the methods that have both. The methods disagree on it if two put it in opposite orders, each by more than any stated margin, and it's otherwise too close to tell if one is within that margin. Signs are counted likewise. A percentage is null where the mean size is within the margin. Agreement between methods doesn't show that they're right.", "quantities": [{"quantity": "the mean energy of 1/2 S₂(g) → S(surface), in eV", "methods_and_checks": ["r²SCAN+rVV10, on the lowest structures that a search on learned potentials and DFT's relaxations found. A mean or a change counts from the starting surface. RPBE and rev-vdW-DF2 are single points on the r²SCAN+rVV10 structures and lattice, and of those only rev-vdW-DF2 has dispersion. The cell keeps the untreated lattice, so a modified layer can be strained. Energies have no zero-point, thermal or spin–orbit terms, and none is a barrier. Against measurements, r²SCAN+rVV10 overbound atoms on metals by a mean 12% of their bonds (28% for halogens), where RPBE erred by 5%, and its shifts of levels were off by 38%. Both missed our marks."], "members": [{"member": "bare Mo(110), at 4.8 per nm²", "note": "The added atoms lie on the surface, and break none of its back bonds.", "r²SCAN+rVV10": -3.99, "RPBE": -3.29, "rev-vdW-DF2": -3.78}, {"member": "bare Nb(110), at 4.3 per nm²", "note": "The added atoms lie on the surface, and break none of its back bonds.", "r²SCAN+rVV10": -4.43, "RPBE": -3.68, "rev-vdW-DF2": -4.14}, {"member": "bare W(110), at 4.7 per nm²", "note": "The added atoms lie on the surface, and break none of its back bonds.", "r²SCAN+rVV10": -4.06, "RPBE": -3.34, "rev-vdW-DF2": -3.82}], "agreement": {"margin": 0.03, "all methods": {"on_each_member's_sign": {"agree": 3, "disagree": 0}, "on_each_pair's_order": {"agree": 3, "disagree": 0}}, "RPBE against r²SCAN+rVV10": {"on_each_member's_sign": {"agree": 3, "disagree": 0}, "on_each_pair's_order": {"agree": 3, "disagree": 0}, "mean_difference": 0.723, "mean_absolute_difference_as_percent_of_the_mean_size": 17.4, "mean_absolute_difference_in_changes_between_members_as_percent_of_their_mean_size": 11.4}, "rev-vdW-DF2 against r²SCAN+rVV10": {"on_each_member's_sign": {"agree": 3, "disagree": 0}, "on_each_pair's_order": {"agree": 3, "disagree": 0}, "mean_difference": 0.247, "mean_absolute_difference_as_percent_of_the_mean_size": 5.9, "mean_absolute_difference_in_changes_between_members_as_percent_of_their_mean_size": 18.2}}}, {"quantity": "the change of the work function, in eV", "methods_and_checks": ["r²SCAN+rVV10, on the lowest structures that a search on learned potentials and DFT's relaxations found. A mean or a change counts from the starting surface. RPBE and rev-vdW-DF2 are single points on the r²SCAN+rVV10 structures and lattice, and of those only rev-vdW-DF2 has dispersion. The cell keeps the untreated lattice, so a modified layer can be strained. Energies have no zero-point, thermal or spin–orbit terms, and none is a barrier. Against measurements, r²SCAN+rVV10 overbound atoms on metals by a mean 12% of their bonds (28% for halogens), where RPBE erred by 5%, and its shifts of levels were off by 38%. Both missed our marks."], "members": [{"member": "bare Mo(110), at 4.8 per nm²", "r²SCAN+rVV10": 0.45, "RPBE": 0.49, "rev-vdW-DF2": 0.4}, {"member": "bare Nb(110), at 4.3 per nm²", "r²SCAN+rVV10": 0.35, "RPBE": 0.44, "rev-vdW-DF2": 0.41}, {"member": "bare W(110), at 4.7 per nm²", "r²SCAN+rVV10": 0.04, "RPBE": 0.1, "rev-vdW-DF2": 0.05}], "agreement": {"margin": 0.03, "all methods": {"on_each_member's_sign": {"agree": 3, "disagree": 0}, "on_each_pair's_order": {"agree": 2, "disagree": 0, "too_close_to_tell": 1}}, "RPBE against r²SCAN+rVV10": {"on_each_member's_sign": {"agree": 3, "disagree": 0}, "on_each_pair's_order": {"agree": 3, "disagree": 0}, "mean_difference": 0.0633, "mean_absolute_difference_as_percent_of_the_mean_size": 22.6, "mean_absolute_difference_in_changes_between_members_as_percent_of_their_mean_size": 12.2}, "rev-vdW-DF2 against r²SCAN+rVV10": {"on_each_member's_sign": {"agree": 3, "disagree": 0}, "on_each_pair's_order": {"agree": 2, "disagree": 0, "too_close_to_tell": 1}, "mean_difference": 0.00667, "mean_absolute_difference_as_percent_of_the_mean_size": 14.3, "mean_absolute_difference_in_changes_between_members_as_percent_of_their_mean_size": 26.8}}}]}